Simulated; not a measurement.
{"formula": "Tb2CrN4", "space_group": "P2_1/m", "property": "effective masses", "method": {"name": "r²SCAN without spin–orbit coupling or phonons, as the bare bands' conductivity masses, averaged over each edge's carriers at 300 K", "program": "Our DFT code and BoltzTraP2 26.3.1", "known_error": "We have no test on the edges of a gap that may lie between d levels, whose masses depend strongly on the functional."}, "notes": ["A carrier's mass is the harmonic mean over directions.", "The distance to the next band is the least at one k-point, among the states within 0.1 eV of the edge.", "Real 4f levels, which are left out, can lie within the gap, and then take the place of a band edge.", "Coordinates of k are in the reciprocal axes of the conventional cell.", "The remaining notes are on the crystal's structure and ground state.", "Tb is calculated as trivalent, with its 4f electrons held in the core, so their moment and levels are left out. Its PAW file is pslibrary's, regenerated with an added f projector that was set by agreement with VASP.", "The gap in r²SCAN is typically 20 to 30% too narrow, by our tests."], "structure": {"cell": {"a": 5.49, "b": 5.407, "c": 6.649, "beta": 108.25}, "sites": [["Tb", "2e", 0.2021, 0.25, 0.0374], ["Tb", "2e", 0.2748, 0.25, 0.5644], ["Cr", "2e", 0.7588, 0.25, 0.2001], ["N", "2e", 0.5555, 0.25, 0.3526], ["N", "2e", 0.5899, 0.25, 0.9376], ["N", "4f", 0.0305, 0.5049, 0.7412]], "relaxed_in": "r²SCAN", "starting_structure": "a calculated one from the Alexandria database"}, "values": {"electron_mass_mₑ": 1.6, "electron_masses_by_direction_mₑ": {"along b": 1.0, "at 3° from c": 1.5, "at 3° from the normal to the bc plane": 4.5}, "electron_density_of_states_mass_mₑ": 2.3, "effective_density_of_conduction_states_at_300_K_per_cm3": 8.7e+19, "conduction_bottom_at": "Γ", "distance_to_the_next_conduction_band_eV": 0.4, "hole_mass_mₑ": 1.6, "hole_masses_by_direction_mₑ": {"along b": 0.72, "at 2° from a": 3.2, "at 2° from the normal to the ab plane": 4.6}, "hole_density_of_states_mass_mₑ": 2.9, "effective_density_of_valence_states_at_300_K_per_cm3": 1.2e+20, "valence_top_at": "near k = (0.46, 0, 0.14)", "distance_to_the_next_valence_band_eV": 0.43}, "ground_state": {"method": "r²SCAN", "program": "our DFT code", "energy_above_hull_meV_per_atom": 47, "magnetic_order_without_4f_moments": "none"}, "run_times": {"this_property": ["Our DFT code, r²SCAN single point with band energies, 5 runs (14 atoms, 60 k-points): from 7 s (bands at 90 k-points) to 18 s (bands at 294 k-points) on 16 vCPUs, summing to 62 s.", "Our DFT code, r²SCAN single point with band energies (14 atoms, 60 k-points, bands at 1 k-point): 9 s on 4 vCPUs (Intel Xeon).", "BoltzTraP2, band interpolation and Boltzmann transport (14 atoms, 4 bands, 600 irreducible k-points): 8 s on 4 vCPUs (AMD EPYC).", "Together these used 18 vCPU-minutes."]}}